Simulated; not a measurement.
{"formula": "Sc2ZrZn9", "space_group": "R-3m", "property": "magnetic moments under pressure", "method": {"name": "r²SCAN, from cells of slightly less and more volume with the shape and atoms relaxed, at 0 K", "program": "dft", "known_error": "In our tests of r²SCAN on three strongly magnetic metals, the net moment's fall with pressure was within 12% of the measured one in two of them, but three times too small in YFe₂, and in 29 crystals whose d ln m/d ln V was 1 or more, another meta-GGA found no magnetic order in half, and typically differed by a factor of two in the rest."}, "notes": ["The remaining notes are on the crystal's structure and ground state.", "r²SCAN can give a metal moments that are too large, or that the real one lacks, and can choose the wrong order."], "structure": {"cell": {"a": 5.196, "c": 24.561}, "sites": [["Sc", "6c", 0, 0, 0.1396], ["Zr", "3a", 0, 0, 0], ["Zn", "3b", 0, 0, 0.5], ["Zn", "6c", 0, 0, 0.3345], ["Zn", "18h", 0.1634, 0.8366, 0.2496]], "relaxed_in": "r²SCAN", "starting_structure": "a calculated one from the Alexandria database"}, "values": {"log_moment_slope_with_log_volume": 1.04, "hydrostatic_bulk_modulus_GPa": 101}, "ground_state": {"method": "r²SCAN", "program": "dft", "energy_above_hull_meV_per_atom": 34, "magnetic_order": "antiferromagnetic"}, "notes_on_the_results": {"notes": ["With 2% less and more volume (steps of 0.02 in ln V), and the shape and atoms relaxed, in the same magnetic order, the pressure changes by +2.10 and −1.92 GPa, which is a bulk modulus of 101 GPa. Each 1% of volume changes a by 0.35% and c by 0.30%.", "The integral of the spin density's size, which is 0.13 μB per atom, changes by −2.04% when squeezed and by +2.12% when stretched, so d ln m/d ln V is 1.04."]}, "run_times": {"this_property": ["r²SCAN relaxation in a fixed cell, 9 runs (24 atoms, 240 k-points, spin-polarised): from 83 s (3 steps) to 3.8 min (4 steps) on 16 vCPUs (Intel Xeon), summing to 20 min."]}}